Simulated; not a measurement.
{"material": "amorphous Si₇₈C₁₃N₉ at 2.483 g/cm³", "nominal_atomic_percent": {"C": 13.0, "N": 9.0, "Si": 78.0}, "how_its_cells_were_made": "Learned potentials (NEPs) cooled 6 melts of about 100 atoms (starting temperature 3200 to 3700 K) at 7.1 to 30 K/ps, at the stated density. Of several coolings of each, the amorphous one of lowest energy was annealed by the learned potential PET-MAD. The amorphous ones were 6 from the NEP fitted to PBEsol. VASP, in r²SCAN+rVV10 without spin, then relaxed each glass's atoms at 0 K. Springs hindered gas molecules from forming while it was hot. The density is an input. So fast a quench leaves far more dangling bonds than a real film has, and the composition may really crystallise or unmix.", "cell": "Number 2 of 6. One cell's values scatter about the glass's.", "atoms_in_the_cell": {"C": 13, "N": 10, "Si": 79}, "structure": {"method": "A learned potential's quench, last relaxed in r²SCAN+rVV10 by our DFT code.", "cubic_cell_side_angstrom": 11.892, "positions_angstrom": {"C": [[7.78, 11.23, 8.89], [9.97, 0.86, 10.52], [11.56, 7.52, 7.8], [11.27, 10.13, 5.91], [0.54, 4.87, 9.25], [9.19, 8.61, 4.2], [2.27, 9.12, 4.02], [8.78, 8.57, 7.37], [8.37, 11.13, 5.92], [11.59, 7.68, 10.69], [6.74, 6.86, 8.76], [10.66, 10.28, 8.92], [2.58, 6.81, 8.1]], "N": [[11.79, 7.43, 4.99], [8.79, 8.7, 10.32], [6.08, 9.47, 7.29], [6.83, 7.26, 5.69], [1.48, 9.41, 9.25], [9.52, 6.12, 9.39], [9.59, 6.15, 6.03], [10.85, 10.35, 11.74], [0.62, 5.1, 6.33], [1.74, 9.04, 6.53]], "Si": [[2.46, 7.77, 2.64], [10.61, 7.41, 3.73], [8.54, 7.63, 5.75], [5.31, 5.61, 0.17], [5.01, 7.13, 2.28], [0.99, 1.3, 0.77], [7.8, 10.17, 10.48], [9.69, 10.4, 4.9], [3.08, 6.89, 9.93], [9.33, 1.43, 1.77], [9.44, 5.42, 3.1], [6.35, 0.62, 9.12], [10.32, 2.72, 10.57], [3.53, 3.64, 8.61], [11.24, 6.45, 9.3], [1.01, 0.57, 3.01], [3.55, 3.4, 2.79], [4.65, 10.39, 6.95], [0.58, 5.02, 0.91], [5.94, 3.02, 3.06], [1.72, 5.14, 7.8], [10.74, 3.6, 3.68], [0.16, 2.94, 9.02], [3.22, 2.19, 0.69], [3.78, 3.88, 11.02], [0.88, 4.36, 4.72], [8.48, 7.55, 9.01], [11.11, 6.84, 0.41], [7.41, 4.64, 4.1], [1.39, 8.22, 7.96], [4.78, 0.44, 0.56], [7.81, 0.92, 5.53], [2.35, 1.0, 6.24], [6.24, 1.79, 7.1], [0.08, 8.18, 2.03], [11.21, 2.94, 1.0], [8.92, 6.62, 1.18], [11.33, 6.44, 6.32], [9.55, 2.61, 5.59], [0.69, 8.97, 5.19], [2.02, 5.32, 2.86], [6.19, 9.14, 1.78], [10.58, 11.77, 3.11], [8.65, 0.16, 11.71], [8.55, 4.72, 6.23], [4.66, 0.55, 5.91], [7.6, 4.97, 0.18], [7.41, 2.86, 1.22], [11.6, 11.84, 11.09], [3.24, 8.94, 5.69], [7.71, 10.16, 7.31], [7.13, 5.01, 8.2], [8.71, 4.62, 9.96], [8.52, 8.74, 2.37], [4.04, 11.59, 9.0], [1.76, 5.03, 10.77], [5.35, 3.92, 7.22], [3.88, 6.92, 6.72], [0.36, 11.63, 6.73], [1.45, 8.46, 10.72], [0.55, 10.89, 9.02], [2.37, 9.55, 0.7], [5.85, 9.24, 11.31], [3.98, 10.61, 11.14], [10.56, 9.13, 7.47], [5.95, 0.84, 3.99], [5.89, 6.32, 4.48], [2.4, 1.61, 8.54], [10.46, 9.21, 10.45], [5.47, 7.14, 10.26], [6.65, 1.37, 11.4], [2.02, 2.35, 4.35], [10.56, 10.0, 1.54], [5.0, 11.11, 2.54], [6.0, 7.72, 7.2], [10.79, 1.55, 7.34], [2.6, 10.61, 2.89], [9.59, 0.0, 8.85], [4.19, 5.01, 5.44]]}}, "density": {"method": "It's an input.", "g_per_cm3": 2.48}, "pressure": {"method": "The static pressure at that density, in r²SCAN+rVV10 by our DFT code.", "known_error": "It was within 1.5 GPa of VASP's in 19 films. It depends on the quench, and isn't a prediction of a deposited film's stress.", "gpa": -3.4}, "thermal_conductivity": {"method": "Calculated by the harmonic theory of Allen and Feldman, in r²SCAN+rVV10 without spin, by our plane-wave PAW DFT code. That relaxed the cell's atoms again at its volume, to 0.003 eV/Å, and found its force constants by perturbation theory, at 500 eV and the k-point (¼, ¼, ¼). They were interpolated to 4×4×4 wavevectors. The long-ranged forces of the Born charges are left out in this cell, where the filled and empty levels at that k-point, which may be a defect's, lie within 0.5 eV, and the levels there are smeared by 0.05 eV. A mode's diffusivity sums its couplings to the others by the heat flux, and we gave that sum's delta function a Gaussian's standard deviation of 1.2 meV, which is four spacings of the lower half of the modes. The modes have Bose–Einstein statistics, and the structure is frozen at every temperature. Anharmonicity, the long free paths of sound waves, any electrons' heat and a film's interfaces are left out.", "known_error": "It failed its check, and can read far too low. For 17 films of silicon nitride, silicon and carbon at room temperature, it gave a median 0.7 of the measured value, and 0.4 to 1.0 for eight in ten. It told them apart no better than one constant does. Hydrogenated silicon came out at a third of the measured value, and a bulk diamond-like carbon at under a tenth. Three carbon films read 0.8 to 1.5 at room temperature, and 0.4 to 0.9 at 100 K.", "cautions": ["Some of these results are doubtful; see the notes after them."], "at_300_k_w_per_m_k": 0.785, "along_x_y_and_z_at_300_k_w_per_m_k": [0.835, 0.764, 0.757], "by_temperature_w_per_m_k": {"100 K": 0.428, "150 K": 0.592, "200 K": 0.689, "250 K": 0.748, "300 K": 0.785, "400 K": 0.828, "500 K": 0.849, "600 K": 0.862}, "notes_on_the_results": {"cautions": ["In this cell, halving or doubling the Gaussian changes the value at 100 K by 18%."]}}, "run_times": ["r²SCAN+rVV10 relaxation, perturbation theory and Allen–Feldman sums in our DFT code (102 atoms): 564 s on 16 vCPUs (AMD EPYC)."]}